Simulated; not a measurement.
{"formula": "CsAgPuBr5", "space_group": "C2/c", "property": "magnetic ground state among collinear orders", "method": {"name": "r²SCAN+rVV10", "program": "dft", "known_error": "On compounds of Ce, Yb and the actinides in our tests, it told rightly whether a magnet has a net moment or is an antiferromagnet in 29 of 41, and gave moments to 30 of 43 that have no magnetic order."}, "notes": ["The moments are spins alone, and a site's is that within a sphere whose radius is about 0.4 of its atom's shortest bond.", "The values with spin–orbit coupling rest on a further run, with no atom moved and the spins started along c. All the others leave it out. A small change in an actinide's spin doesn't show that the coupling matters little.", "A partly filled 5f shell has several states in r²SCAN, and a calculation can end in one that is up to 0.1 eV per atom above the lowest, with another gap and another ranking of the magnetic orders.", "The moments on plutonium are the spins alone, without the orbital moment, which opposes the spin and is usually as large or larger. The real moments on plutonium, and their order, may be quite different, or they may vanish. With five 5f electrons plutonium's real moment is about 1 μB at most, and with six it is zero, so a larger spin here doesn't mean a larger real moment.", "r²SCAN puts the filled 5f levels of plutonium too high and the empty ones too low, so the real gap may be much wider than r²SCAN's, as it was by 1.5 to 2 eV in our tests of three dioxides.", "With spin–orbit coupling a gap in r²SCAN+rVV10 is usually too narrow, so it needn't be nearer the real one than the gap without."], "caution": "Some of these results are doubtful; see the notes after them.", "values": {"magnetic_order": "ferromagnetic", "kind_of_order_is_decided_in_this_method": false, "net_moment_μB_per_formula_unit": 5.0, "magnetisation_T": 0.2, "site_moments_μB": {"Pu": 4.81}, "with_spin_orbit": {"sizes_of_spin_moments_μB": {"Pu": 4.65}, "net_spin_moment_μB_per_formula_unit": 4.86}, "without_it_on_the_same_k_points": {"sizes_of_spin_moments_μB": {"Pu": 4.81}, "net_spin_moment_μB_per_formula_unit": 5.0}, "list_of_orders": [{"order": "spins opposed in none of the Pu–Pu pairs at 5.33 Å and all at 7.87 Å", "energy_meV_per_magnetic_atom": -0.2}, {"order": "spins opposed in none of the Pu–Pu pairs at 5.33 Å and half at 7.87 Å", "energy_meV_per_magnetic_atom": -0.1}, {"order": "parallel spins", "energy_meV_per_magnetic_atom": 0}, {"order": "spins opposed in half of the Pu–Pu pairs at 5.33 Å and none at 7.87 Å", "energy_meV_per_magnetic_atom": 1.9}, {"order": "spins opposed in all of the Pu–Pu pairs at 5.33 Å and all at 7.87 Å", "energy_meV_per_magnetic_atom": 4.2}]}, "structure": {"cell": {"a": 9.244, "b": 12.735, "c": 10.661, "beta": 108.7}, "sites": [["Cs", "4e", 0, 0.3613, 0.25], ["Ag", "4e", 0, 0.6816, 0.25], ["Pu", "4a", 0, 0, 0], ["Br", "4e", 0, 0.0835, 0.25], ["Br", "8f", 0.1134, 0.2039, 0.5932], ["Br", "8f", 0.1946, 0.4254, 0.9575]], "relaxed_in": "r²SCAN+rVV10", "starting_structure": "a calculated one from the Alexandria database"}, "ground_state": {"method": "r²SCAN+rVV10", "program": "dft", "energy_above_hull_meV_per_atom": 63}, "notes_on_the_results": {"notes": ["By their coarse meshes of k-points, the list's energies can be several meV off.", "The magnetic order is undecided, since the lowest states are too close to rank with confidence. One of them has opposed spins and no net moment, and the values are for another.", "This is the lowest state found from seven collinear starts. The list's distances and energies, per Pu, are from rougher runs with fewer k-points, on the structure relaxed from parallel spins. With the full k-points, and relaxed only where that promised a gain, the best other state lies 0.2 meV per Pu higher. The list leaves out further states, from +2.3 up.", "A run with spin–orbit coupling can settle in several states, so it was started both afresh and from the saved density of a run without the coupling. The start from the density gives the values with the coupling, since it ended 14 meV per Pu atom below the fresh start, which had a gap of 0.69 eV. These starts can't rule out a still lower state. Each run that read the density was on the DFT code, and its time includes a repeat of the run that saved it."]}}